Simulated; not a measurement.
{"formula": "Ti2Ni2AlBi", "space_group": "I-42d", "property": "point defect", "of": {"defect": "N on Bi's site"}, "method": {"name": "DD-RSH-CAM supercell at one k-point, with the atoms held where r²SCAN left them after a search in PBEsol, and corrected for its size", "program": "VASP 6.6.1, with our DFT code for the band gap and the permittivities, and pydefect 0.10.1 for the correction"}, "notes": ["An electron that might trap itself beside it wasn't sought.", "The remaining notes are on the crystal's structure and ground state.", "Without spin–orbit coupling, the gap in r²SCAN of a compound of Pb, Bi or Po can be far wider than the real one, as it is in PbTe and Bi₂Te₃."], "caution": "Some of these results are doubtful; see the notes after them.", "values": {"stable_charges": null, "transition_levels": null}, "structure": {"cell": {"a": 5.872, "c": 11.739}, "sites": [["Ti", "8c", 0, 0, 0.2409], ["Ni", "8d", 0.2318, 0.25, 0.125], ["Al", "4a", 0, 0, 0], ["Bi", "4b", 0, 0, 0.5]], "relaxed_in": "r²SCAN", "starting_structure": "a calculated one from the Open Quantum Materials Database"}, "ground_state": {"method": "r²SCAN", "program": "our DFT code", "energy_above_hull_meV_per_atom": 49, "magnetic_order": "none"}, "notes_on_the_results": {"notes": ["Charges from +2 to −4 were calculated, in a supercell of 60 atoms whose images lie 11.0 Å apart. There, at one mean-value k-point, away from Γ, VASP relaxed 28 defect structures with PBEsol, and then, with r²SCAN, the best at each charge that the defect held. A relaxation stops, often at its first step in the second functional, once it is predicted to gain under 4 meV more in the first or 8 meV in the second, and that gain is counted. One that runs out of steps may have up to 50 meV left. The size correction (after Kumagai and Oba) uses a static permittivity of 30.", "VASP then ran DD-RSH-CAM on five of the defect's structures and on the perfect cell, with the atoms held. Those are the states that were stable in r²SCAN or might become so, and the hybrid hasn't tested any other charge. The valence-band top is the perfect cell's highest level, moved by r²SCAN's step from its k-point to the true top, and the gap of 0.3 eV is DD-RSH-CAM's by our DFT code. These values leave out spin–orbit coupling, which hardly changes the ground state's gap. DD-RSH-CAM's share of exact exchange falls from 100% at short range to 4% at long range, which is the inverse of the crystal's electronic permittivity, and is half way between at 0.3 Å. Where a band edge is made of d levels whose shell isn't full, DD-RSH-CAM's gap can be far too wide: by 1 to 3 eV in the monoxides from MnO to NiO (Liu et al., 2020, J. Phys.: Condens. Matter 32, 015502). In our tests it is 0.7 eV too wide in TiO₂, whose shell is empty, and in LiCoO₂, whose cobalt has no moment, it is 6.5 eV where HSE06 gives 4.2.", "Its levels in DD-RSH-CAM aren't settled, since not every run finished soundly.", "Counting from the valence-band top, the study from r²SCAN's energies, in HSE06's gap of 0.7 eV, has (0/−1) at 0.41 eV. That puts (0/−1) 0.25 eV below HSE06's conduction-band bottom.", "These further numbers aren't settled. DD-RSH-CAM has only a state at a charge of 0, and so no level."], "on_the_method": {"known_error": "This sort of defect wasn't checked systematically, but donors' levels deeper than 0.1 eV were 0.4 eV from measured ones on average, and anion vacancies' 0.2 eV."}}, "run_times": {"this_property": ["Our DFT code, r²SCAN DFPT permittivity and Born charges with their ground state (12 atoms, 200 k-points, further k-points of its own for the field's response): 64 s on 16 vCPUs (Intel Xeon).", "Our DFT code, RPA@r²SCAN dielectric matrix at one q-point with its ground state (12 atoms, 4 k-points, 844 empty bands, 150 eV screening cutoff): 39 s on 16 vCPUs (Intel Xeon).", "Our DFT code, DD-RSH-CAM single point (12 atoms, 75 k-points): 77 s on 16 vCPUs (Intel Xeon).", "Our DFT code, DD-RSH-CAM's screened stand-in single point with band energies (12 atoms, 75 k-points, bands at 3 k-points): 2.5 min on 16 vCPUs (Intel Xeon).", "Our DFT code, r²SCAN single point (12 atoms, 75 k-points): 6 s on 4 vCPUs (AMD EPYC).", "Our DFT code, HSE06 single point with band energies (12 atoms, 75 k-points, bands at 3 k-points): 64 s on 16 vCPUs (AMD EPYC).", "Our DFT code, r²SCAN single point with band energies (12 atoms, 5×5×5 k-mesh, bands at 4 k-points): 17 s on 4 vCPUs (Intel Xeon).", "Our DFT code, r²SCAN DFPT Γ-point phonons, permittivity and Born charges with their ground state (12 atoms, 200 k-points, further k-points of its own for the field's response): 92 s on 16 vCPUs (AMD EPYC).", "pydefect, finite-size charge corrections, 32 runs: 2 to 5 s each on 4 vCPUs, summing to 1.8 min.", "Its runs, timed or not, include those on the perfect crystal, and the semilocal search for the defect's structures."]}}